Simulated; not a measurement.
{"formula": "La6As3TeS2", "space_group": "C2/m", "property": "orbital make-up of the electronic states", "method": {"name": "r²SCAN+rVV10, with Löwdin's projections of the states", "program": "our DFT code", "known_error": "In our tests on 61 crystals, our DFT code and VASP agreed within 0.05 eV on a centre and 1 point on a share nine times in ten, but another choice of orbitals often changes a share by 10 to 60% of itself, and typically moves a centre by 0.1 eV, or by 0.3 for an early metal's d and 0.7 for a metal's p."}, "notes": ["Our DFT code projects the states on free atoms' orbitals, made orthogonal by Löwdin's method, and our own script averages over energy, so counts and shares are approximate.", "A shell's centre is the mean energy of the middle 80% of its filled states, over all its element's atoms, and its marks are the means around their 10% and 90% points. Its count includes its share of the bonds, so a formally empty shell has one too.", "Energies are from the Fermi level, and states are counted down to −12 eV, or −17 for La 5d, As 4s, As 4p, Te 5s, Te 5p and S 3p. A shell may have gaps between its marks, so its centre is a mean and needn't be a level. Weight in a distant band can pull a mark far out, and the centre too.", "Densities of states are of both spins, and are converged to about 5%, except beside narrow peaks and in dips. Those at the Fermi level are averaged over about 0.1 eV, so beside a steep edge they take in its tail.", "The rest of the states lies in shells that aren't named, such as most elements' outer s, or in no orbital, as between the atoms. Most metals' empty p shells aren't projected on, so their neighbours' counts and shares take in part of that weight.", "The d shell of La is wide enough to take in part of the neighbours' states, so its weight in the filled states and at the Fermi level can be too high.", "The f shell of La is empty in the free atom, so its count is mixed in from other states, and its weight in the filled states and at the Fermi level depends much on the projection.", "These states are calculated without spin–orbit coupling, which would split Te 5p."], "structure": {"cell": {"a": 18.861, "b": 4.328, "c": 8.684, "beta": 103.08}, "sites": [["La", "4i", 0.1672, 0, 0.083], ["La", "4i", 0.1734, 0, 0.5882], ["La", "4i", 0.4982, 0, 0.2324], ["As", "2a", 0, 0, 0], ["As", "4i", 0.3356, 0, 0.6681], ["Te", "2c", 0, 0, 0.5], ["S", "4i", 0.3313, 0, 0.1642]], "relaxed_in": "r²SCAN+rVV10", "starting_structure": "a calculated one from the Alexandria database"}, "values": {"filled_shells": {"La 5d": {"electrons_per_atom": 2.0, "centre_eV": null, "lower_mark_eV": null, "upper_mark_eV": -0.4}, "La 4f": {"electrons_per_atom": 0.2, "centre_eV": -2.32, "lower_mark_eV": -4.9, "upper_mark_eV": -0.2}, "As 4s": {"electrons_per_atom": 1.5, "centre_eV": -10.54, "lower_mark_eV": -10.6, "upper_mark_eV": -10.5}, "As 4p": {"electrons_per_atom": 3.7, "centre_eV": -2.57, "lower_mark_eV": -3.4, "upper_mark_eV": -2.1}, "Te 5s": {"electrons_per_atom": 1.5, "centre_eV": -12.08, "lower_mark_eV": -12.2, "upper_mark_eV": -11.6}, "Te 5p": {"electrons_per_atom": 4.3, "centre_eV": -3.84, "lower_mark_eV": -4.6, "upper_mark_eV": -2.4}, "S 3p": {"electrons_per_atom": 4.6, "centre_eV": -4.4, "lower_mark_eV": -4.8, "upper_mark_eV": -3.5}}, "states_at_the_fermi_level_per_eV_per_atom": 0.39, "mean_states_per_eV_per_atom_in_ranges_from_the_fermi_level": {"−1.5 to 0 eV": 0.17, "−0.3 to 0 eV": 0.34, "0 to 0.3 eV": 0.43, "0 to 1.5 eV": 0.8}, "shares_at_the_fermi_level_percent": {"La 5d": 74, "La 4f": 13, "As 4p": 5, "S 3p": 2, "Te 5p": 1, "the rest": 4}, "states_at_the_fermi_level_per_eV_per_atom_of_its_element": {"La 5d": 0.58, "La 4f": 0.1, "As 4s": 0.001, "As 4p": 0.071, "Te 5s": 0.002, "Te 5p": 0.07, "S 3p": 0.053}}, "ground_state": {"method": "r²SCAN+rVV10", "program": "our DFT code", "energy_above_hull_meV_per_atom": 27, "magnetic_order": "none"}, "notes_on_the_results": {"notes": ["Part of La 5d lies far down, among the s bands, which pull its lower mark down to −8.7 eV, and can pull its centre too, which comes out at −3.14 eV, so neither is given as a value.", "Within 1.5 eV of the Fermi level the density of states, per eV and atom and averaged over about 0.1 eV, is highest (2.09) at the upper end of that range. Unaveraged, it is under 0.002, as in a gap or a very light band, from about −1.72 to −1.27 eV."]}, "run_times": {"this_property": ["Our DFT code, r²SCAN+rVV10 single point with density of states (12 atoms, 405 k-points, 2,048-point k-mesh for the density of states): 2.4 min on 16 vCPUs (AMD EPYC)."]}}